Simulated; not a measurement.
{"formula": "CaZrFe4Si4", "space_group": "P4/mmm", "property": "orbital make-up of the electronic states", "method": {"name": "r²SCAN, with Löwdin's projections of the states", "program": "our DFT code", "known_error": "In our tests on 61 crystals, our DFT code and VASP agreed within 0.05 eV on a centre and 1 point on a share nine times in ten, but another choice of orbitals often changes a share by 10 to 60% of itself, and typically moves a centre by 0.1 eV, or by 0.3 for an early metal's d and 0.7 for a metal's p."}, "notes": ["Our DFT code projects the states on free atoms' orbitals, made orthogonal by Löwdin's method, and our own script averages over energy, so counts and shares are approximate.", "A shell's centre is the mean energy of the middle 80% of its filled states, over all its element's atoms, and its marks are the means around their 10% and 90% points. Its count includes its share of the bonds, so a formally empty shell has one too.", "Energies are from the Fermi level, and states are counted down to −12 eV, or −17 for Zr 4d and Si 3p. A shell may have gaps between its marks, so its centre is a mean and needn't be a level. Weight in a distant band can pull a mark far out, and the centre too.", "Densities of states are of both spins, and are converged to about 5%, except beside narrow peaks and in dips. Those at the Fermi level are averaged over about 0.1 eV, so beside a steep edge they take in its tail.", "The rest of the states lies in shells that aren't named, such as most elements' outer s, or in no orbital, as between the atoms. Most metals' empty p shells aren't projected on, so their neighbours' counts and shares take in part of that weight.", "The empty d shell of Ca is projected on for the shares, and not for the counts.", "The d shell of Ca is wide enough to take in part of the neighbours' states, so its weight at the Fermi level can be too high.", "The remaining notes are on the crystal's structure and ground state.", "r²SCAN puts the magnetic metals Cr, Fe and Co too low in energy beside many of their compounds, so one that has been made can seem unstable, most of all where that element is among its competing phases.", "r²SCAN can give a metal moments that are too large, or that the real one lacks, and can choose the wrong order."], "values": {"filled_shells": {"Zr 4d": {"electrons_per_atom": 3.2, "centre_eV": -2.65, "lower_mark_eV": -7.0, "upper_mark_eV": -0.6}, "Fe 3d": {"electrons_per_atom": 6.8, "centre_eV": -2.85, "lower_mark_eV": -4.7, "upper_mark_eV": -0.9}, "Si 3p": {"electrons_per_atom": 3.3, "centre_eV": -3.63, "lower_mark_eV": -6.6, "upper_mark_eV": -1.2}}, "states_at_the_fermi_level_per_eV_per_atom": 0.44, "mean_states_per_eV_per_atom_in_ranges_from_the_fermi_level": {"−1.5 to 0 eV": 0.59, "−0.3 to 0 eV": 0.4, "0 to 0.3 eV": 0.43, "0 to 1.5 eV": 0.69}, "shares_at_the_fermi_level_percent": {"Fe 3d": 50, "Si 3p": 20, "Zr 4d": 12, "Ca 3d": 10, "the rest": 8}, "states_at_the_fermi_level_per_eV_per_atom_of_its_element": {"Ca 3d": 0.43, "Zr 4d": 0.51, "Fe 3d": 0.55, "Si 3p": 0.22}}, "structure": {"cell": {"a": 3.777, "c": 10.511}, "sites": [["Ca", "1a", 0, 0, 0], ["Zr", "1d", 0.5, 0.5, 0.5], ["Fe", "4i", 0, 0.5, 0.2553], ["Si", "2g", 0, 0, 0.3902], ["Si", "2h", 0.5, 0.5, 0.1169]], "relaxed_in": "r²SCAN", "starting_structure": "a calculated one, made by putting other elements into a structure from the Materials Project or the Crystallography Open Database and relaxing it with the learned potential PET-OMat"}, "ground_state": {"method": "r²SCAN", "program": "our DFT code", "energy_above_hull_meV_per_atom": 32, "magnetic_order": "ferromagnetic"}, "notes_on_the_results": {"notes": ["Within 1.5 eV of the Fermi level the density of states, per eV and atom and averaged over about 0.1 eV, is highest (1.21) at +0.85 eV. It stays above half of that from +0.53 to +1.28 eV. Within 1.5 eV of the Fermi level it is lowest (0.39) at −0.20 eV."]}, "run_times": {"this_property": ["Our DFT code, r²SCAN single point with density of states, 2 runs (10 atoms, 400 k-points, 2,023-point k-mesh for the density of states, spin-polarised): 41 to 50 s each on 16 vCPUs.", "Of these, the runs added for the analysis of the shells (methods run: r²SCAN) used 11 vCPU-minutes.", "Of these, the runs added for the analysis of the Fermi level (methods run: r²SCAN) used 13 vCPU-minutes.", "A calculation may also rest on runs that weren't added for it."]}}